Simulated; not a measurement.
{"formula": "SrYO(BO3)", "space_group": "Pnma", "property": "Seebeck coefficient against doping and temperature", "of": {"carriers": "electrons"}, "method": {"name": "Boltzmann equation at a constant relaxation time, on HSE06's bands with spin–orbit coupling, as our own script fitted them to its levels and r²SCAN's", "program": "The DFT code and BoltzTraP2 26.3.1", "known_error": "In our only tests with gaps over 1 eV in r²SCAN, on three oxides and TiCoSb, whose gaps reach 2.2 eV, it fell short of all 14 measured coefficients, typically by a third. Our checks add no k-points between the lines that a note describes, so a value can occasionally be off by several times what they show, above all where many bands cross near an edge, as in a supercell."}, "notes": ["Each mass is that of one parabolic band with as many electrons and the same conductivity or Seebeck coefficient.", "The values without an axis are for grains of all orientations side by side.", "While one sign of carrier conducts, the coefficient depends on how the relaxation time changes with energy, and not on its length. The second set of values has scattering in proportion to the density of states, which in doped crystals missed measurements by more, nearly always falling short, and sometimes had the wrong sign.", "Doping only moves the Fermi level in the static crystal's bands, which is crude at 10²¹ per cm³. Phonon drag and polarons are left out, and whether the crystal can be so doped or so heated isn't calculated.", "The remaining notes are on the crystal's structure and ground state.", "The gap in r²SCAN is typically 20 to 30% too narrow, by our tests."], "values": {"net_doping_per_cm3": [1e+18, 1e+19, 1e+20, 1e+21], "seebeck_coefficient_microvolt_per_K": {"300 K": [-417, -225, -76, -28], "600 K": [-510, -314, -139, -54], "900 K": [-571, -374, -191, -79]}, "seebeck_coefficient_with_scattering_by_density_of_states_microvolt_per_K": {"300 K": [-370, -181, -47, 13], "600 K": [-456, -262, -90, 24], "900 K": [-506, -309, -124, 12]}, "seebeck_coefficient_by_axis_microvolt_per_K": {"a": {"300 K": [-415, -223, -74, -25], "600 K": [-506, -310, -135, -41], "900 K": [-564, -368, -184, -57]}, "b": {"300 K": [-418, -227, -79, -40], "600 K": [-515, -320, -146, -73], "900 K": [-584, -387, -206, -102]}, "c": {"300 K": [-416, -224, -74, 12], "600 K": [-504, -308, -130, 3], "900 K": [-554, -356, -168, -15]}}, "conductivity_over_relaxation_time_1e18_per_ohm_m_s": {"300 K": [0.051, 0.51, 4.8, 31], "600 K": [0.049, 0.48, 4.6, 30], "900 K": [0.045, 0.45, 4.2, 28]}, "conductivity_over_relaxation_time_by_axis_1e18_per_ohm_m_s": {"a": {"300 K": [0.041, 0.41, 3.7, 23], "600 K": [0.038, 0.38, 3.6, 21], "900 K": [0.035, 0.34, 3.2, 19]}, "b": {"300 K": [0.07, 0.7, 6.8, 56], "600 K": [0.068, 0.68, 6.6, 54], "900 K": [0.066, 0.65, 6.4, 52]}, "c": {"300 K": [0.042, 0.42, 3.8, 14], "600 K": [0.039, 0.39, 3.6, 13], "900 K": [0.034, 0.34, 3.1, 12]}}, "fermi_level_above_the_conduction_band_bottom_eV": {"300 K": [-0.06, 0.01, 0.13, 0.45], "600 K": [-0.18, -0.05, 0.11, 0.44], "900 K": [-0.32, -0.14, 0.08, 0.41]}, "conductivity_mass_in_electron_masses": {"300 K": [0.55, 0.56, 0.59, 0.91], "600 K": [0.58, 0.58, 0.61, 0.95], "900 K": [0.63, 0.63, 0.67, 1.0]}, "seebeck_mass_in_electron_masses": {"300 K": [0.55, 0.55, 0.57, 0.95], "600 K": [0.57, 0.57, 0.59, 0.92], "900 K": [0.61, 0.61, 0.64, 0.92]}, "highest_power_factor_over_relaxation_time_1e10_W_per_m_K2_s": {"300 K": 3.1, "600 K": 9.1, "900 K": 18}, "doping_at_that_power_factor_per_cm3": {"300 K": 4e+19, "600 K": 7e+20, "900 K": 6e+20}, "seebeck_coefficient_at_that_power_factor_microvolt_per_K": {"300 K": -133, "600 K": -63, "900 K": -99}, "with_a_coefficient_of_at_least_100_microvolt_per_K": {"highest_power_factor_over_relaxation_time_1e10_W_per_m_K2_s": {"600 K": 8.9, "900 K": 18}, "doping_at_that_power_factor_per_cm3": {"600 K": 1e+20, "900 K": 5e+20}, "seebeck_coefficient_at_that_power_factor_microvolt_per_K": {"600 K": -125, "900 K": -100}}, "gap_of_these_bands_eV": 5.91}, "structure": {"cell": {"a": 10.925, "b": 3.643, "c": 9.628}, "sites": [["Sr", "4c", 0.0843, 0.25, 0.1561], ["Y", "4c", 0.1097, 0.25, 0.5828], ["B", "4c", 0.2059, 0.25, 0.8645], ["O", "4c", 0.0019, 0.25, 0.3855], ["O", "4c", 0.0786, 0.25, 0.8605], ["O", "4c", 0.2655, 0.25, 0.9907], ["O", "4c", 0.2701, 0.25, 0.7406]], "relaxed_in": "r²SCAN", "starting_structure": "a guess, made by putting other elements into another crystal's structure, and relaxing or resizing it with learned potentials"}, "ground_state": {"method": "r²SCAN", "program": "dft", "energy_above_hull_meV_per_atom": 0, "magnetic_order": "none"}, "notes_on_the_results": {"notes": ["The bands are r²SCAN's, corrected by a fit to HSE06's own levels at 38 k-points. Near the edges the fit misses a point that is left out of it by about 7 meV, on average.", "The bands have a gap of 5.91 eV, against a gap of 4.80 eV in r²SCAN with spin–orbit coupling.", "Within 0.3 eV of their bottom, the conduction bands have minima at Γ (one valley).", "The sums count the calculated bands' states within 1.2 eV of the band edges, with BoltzTraP2's limit on the Fermi function's argument (fd._FD_XMAX) set to 60. For the second set, our script finds the mean squared velocity at each energy in bins of 0.005 meV, on up to eight randomly shifted k-meshes.", "BoltzTraP2 interpolated the bands from 459 k-points that symmetry leaves distinct, and misses further points near the edges by about 1 meV. The crystal's lattice planes lie up to 10.9 Å apart, so each k-point near a band edge was put on a line of 16 across the zone, at right angles to those planes. As a check, the sums were repeated with lines of half as many, and with a Fourier series that is smoother from one line to the next, each time with other random shifts. That changes the given tables of Seebeck coefficients and conductivities by 4% or less, with a coefficient's size taken as at least 86 μV/K and at most 500.", "The highest power factor is sought among the dopings of 10¹⁷ to 10²¹ per cm³ that give the coefficient the carriers' own sign, and leave the Fermi level within 0.5 eV of the gap. At 600 and 900 K its coefficient is under 100 μV/K in size, so the carriers' own conduction of heat would leave a poor thermoelectric."]}, "run_times": {"this_property": ["r²SCAN+SOC single point with band energies, 4 runs (28 atoms, 32 k-points): from 23 s (bands at 8 k-points) to 55 s (bands at 40 k-points) on 16 vCPUs, summing to 2.9 min.", "Gaussian-process model of a hybrid's correction to the bands, 3 runs: 2 s each on 4 vCPUs (AMD EPYC), summing to 6 s.", "HSE06+SOC single point with band energies, 4 runs (28 atoms, 12 k-points, light settings): from 1.9 min (bands at 6 k-points) to 5.4 min (bands at 9 k-points) on 32 vCPUs (Intel Xeon), summing to 12 min.", "r²SCAN+SOC single point with band energies, 5 runs (28 atoms, 32 k-points): from 52 s to 4.0 min (both of those: bands at 71 k-points) on 16 vCPUs (Intel Xeon), summing to 12 min.", "BoltzTraP2, band interpolation and Boltzmann transport, 3 runs (28 atoms, 22 bands): from 13 s (247 irreducible k-points) to 18 s (459 irreducible k-points) on 4 vCPUs (AMD EPYC), summing to 47 s.", "BoltzTraP2, band interpolation and search for valleys (28 atoms, 22 bands, 109 irreducible k-points): 2 s on 4 vCPUs (AMD EPYC).", "Together these used 10 vCPU-hours."]}}